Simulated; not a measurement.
{"formula": "MgGaAlO4", "space_group": "P4_122", "property": "large polarons", "method": {"name": "r²SCAN, by Fröhlich's model and Feynman's solution of it, from the band masses, the Born charges and the vibrations at Γ", "program": "dft", "known_error": "In our tests on six simple semiconductors and halides, the electrons' coupling lay within 20% of the value that follows from measurements in five (listed by Devreese, arXiv:cond-mat/0004497) and was half of it in CuCl (whose measured phonon we took from memory), and holes, edges of d or f bands and compounds of Pb, Bi or Po weren't tested."}, "notes": ["Masses are in electron masses, at the polar phonons' energy from each band edge, and α is the Fröhlich coupling. The model leaves out short-range forces, which can trap a carrier whatever its α.", "The remaining notes are on the crystal's structure and ground state.", "The gap in r²SCAN is typically 20 to 30% too narrow, by our tests."], "caution": "Some of these results are doubtful; see the notes after them.", "structure": {"cell": {"a": 5.769, "c": 8.107}, "sites": [["Mg", "4a", 0, 0.2483, 0], ["Ga", "4c", 0.254, 0.254, 0.375], ["Al", "4b", 0.5, 0.2478, 0], ["O", "8d", 0.0183, 0.2653, 0.7474], ["O", "8d", 0.2648, 0.4854, 0.985]], "relaxed_in": "r²SCAN", "starting_structure": "a calculated one from the Open Quantum Materials Database"}, "values": {"electron_frohlich_coupling": 1.42, "electron_polaron_binding_meV": 132, "electron_polaron_mass_m_e": 0.47, "hole_frohlich_coupling": 3.81, "hole_polaron_binding_meV": 369, "hole_polaron_mass_m_e": 8.0, "mean_longitudinal_polar_phonon_meV": 92}, "ground_state": {"method": "r²SCAN", "program": "dft", "energy_above_hull_meV_per_atom": 0, "magnetic_order": "none"}, "notes_on_the_results": {"notes": ["ε∞ is 3.24 and ε₀ is 8.60, and 1/ε∞ − 1/ε₀, as a mean over directions, is 0.193. The longitudinal polar modes that screen most lie between 69 and 100 meV.", "Electrons, at Γ: the conductivity mass is 0.36, and α uses ⟨√m⟩² = 0.36. Summed over the polar modes, α is 1.42, and with a mean phonon of 92 meV the length √(ħ/2mω) is 10.8 Å. The polaron is bound by 132 meV, and its mass is 0.47.", "Holes, at Γ: the conductivity mass is 3.0, and α uses ⟨√m⟩² = 2.6, over 3 bands. Summed over the polar modes, α is 3.81, and with a mean phonon of 92 meV the length √(ħ/2mω) is 4.0 Å. The polaron is bound by 369 meV, and its mass is 8.0. The bands' mixing, which is left out, would make the polaron heavier. By direction and band, the masses run from about 0.37 to 11 or more, so one mass stands for them only roughly. So heavy a carrier, with so short a length, may really be a small polaron, which this model doesn't describe."]}, "run_times": {"this_property": ["r²SCAN DFPT Γ-point phonons, permittivity and Born charges with their ground state (28 atoms, 36 k-points, further k-points of its own for the field's response): 7 s on one H100 GPU.", "r²SCAN single point with band energies (28 atoms, 36 k-points, bands at 49 k-points): 19 s on 16 vCPUs (Intel Xeon).", "Together these used 5.1 vCPU-minutes and 7 s of an H100."]}}